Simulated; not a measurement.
{"formula": "Na3Tl3PbCl8", "space_group": "R-3m", "property": "spin–orbit splittings at the band edges", "method": {"name": "r²SCAN with spin–orbit coupling", "program": "dft", "known_error": "In our tests on 11 semiconductors with no atom heavier than tellurium, r²SCAN's split-off energies were typically 5% under the measured ones (in Carrier and Wei, arXiv:cond-mat/0403409), while its gaps are usually too narrow, and its spin splittings have had only one test against measurement (Sakano et al., arXiv:1205.3005)."}, "notes": ["The bands, and so the gap, were made self-consistent with spin–orbit coupling, with no atom moved.", "The crystal has an inversion, which with time reversal keeps every level twofold, so no band's spins are split.", "Coordinates of k are in the reciprocal axes of the conventional cell.", "The remaining notes are on the crystal's structure and ground state.", "Without spin–orbit coupling, the gap in r²SCAN+rVV10 of a halide of Tl or Pb is typically about 10% too narrow.", "With spin–orbit coupling a gap in r²SCAN+rVV10 is usually too narrow, so it needn't be nearer the real one than the gap without."], "values": {"r²SCAN_gap_without_the_coupling_eV": 3.28, "r²SCAN_gap_with_the_coupling_eV": 3.12, "valence_top_at": "zone-boundary point k = (0, 0, 1.5)", "conduction_bottom_at": "Γ", "valence_spin_splitting_meV": 0, "valence_spin_splitting_coefficient_α_eV_Å": 0, "conduction_spin_splitting_meV": 0, "conduction_spin_splitting_coefficient_α_eV_Å": 0}, "structure": {"cell": {"a": 8.19, "c": 21.994}, "sites": [["Na", "9d", 0.5, 0, 0.5], ["Tl", "9e", 0.5, 0, 0], ["Pb", "3b", 0, 0, 0.5], ["Cl", "6c", 0, 0, 0.2365], ["Cl", "18h", 0.1626, 0.8374, 0.0954]], "relaxed_in": "r²SCAN+rVV10", "starting_structure": "a calculated one from the Alexandria database"}, "ground_state": {"method": "r²SCAN+rVV10", "program": "dft", "energy_above_hull_meV_per_atom": 50, "magnetic_order": "none"}, "notes_on_the_results": {"notes": ["Without the coupling, neither edge is a threefold level that lies clear of the other bands, so no split-off energy is given."]}, "run_times": {"this_property": ["r²SCAN single point, 2 runs (15 atoms): 9 s (3×3×3 k-mesh) and 9 s (98 k-points) on 4 vCPUs (Intel Xeon).", "r²SCAN single point with band energies (15 atoms, 3×3×3 k-mesh, bands at 35 k-points): 8 s on 16 vCPUs (Intel Xeon).", "r²SCAN single point with band energies (15 atoms, 3×3×3 k-mesh, bands at 31 k-points): 25 s on 4 vCPUs (Intel Xeon).", "r²SCAN+SOC single point with band energies (15 atoms, 3×3×3 k-mesh, with a search for the band edges over many further k-points): 13 s on 16 vCPUs (Intel Xeon).", "Together these used 8.5 vCPU-minutes."]}}